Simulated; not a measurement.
{"formula": "CsMnNpS3", "space_group": "P2_1/m", "property": "relaxed structure and formation energy", "method": {"name": "r²SCAN+rVV10", "program": "dft", "known_error": "On compounds of Pa to Cm in our tests, with or without rVV10, it missed over 50 measured formation enthalpies by 0.07 to 0.08 eV per atom and 147 volumes by 2.2% on average."}, "notes": ["A learned potential took the relaxation's first steps, and DFT finished it. No distortion of lower symmetry was looked for, except any that an order of spins or orbitals brings, so the crystal may be unstable against one.", "The values with spin–orbit coupling rest on a further run, with no atom moved and the spins started along c. All the others leave it out. With Pa to Cm we haven't tested the coupling's effect on the formation energy against measurement, and it can differ much between functionals and between programs.", "The hull is built from a list of measured and predicted phases of these elements, in the same method. Most of those were relaxed by a learned potential and then loosely by DFT, which in a few left the potential's cell as it was.", "In our tests the cohesive energies of 22 transition metals missed by 0.4 eV per atom on average, and a compound carries its elements' errors in proportion.", "In our tests the cohesive energies of Th to Cm missed by up to 1 eV per atom.", "A label such as S1 counts that element's sites, in the structure's order.", "Our list of phases has no other structure of this formula, so none was compared.", "A partly filled 5f shell has several states in r²SCAN, and a calculation can end in one that is up to 0.1 eV per atom above the lowest, with another gap and another ranking of the magnetic orders.", "The moments on neptunium are the spins alone, without the orbital moment, which opposes the spin and is usually as large or larger. The real moments on neptunium, and their order, may be quite different, or they may vanish.", "Neptunium has no stable isotope, so this crystal is radioactive.", "With spin–orbit coupling a gap in r²SCAN+rVV10 is usually too narrow, so it needn't be nearer the real one than the gap without.", "r²SCAN+rVV10 can choose the wrong magnetic order, or give one to a crystal that really has none."], "values": {"formation_energy_eV_per_atom": -1.665, "energy_above_hull_meV_per_atom": 28, "cohesive_energy_eV_per_atom": 4.73, "band_gap_eV": 0.65, "gap_is_direct": false, "least_direct_gap_eV": 0.98, "density_g_per_cm3": 4.89, "volume_Å3_per_atom": 29.52, "magnetic_order": "antiferromagnetic", "kind_of_order_is_decided_in_this_method": true, "net_moment_μB_per_formula_unit": 0.0, "formation_energy_with_spin_orbit_eV_per_atom": -1.635, "band_gap_with_spin_orbit_eV": 0.53, "dimensions_of_bonding": 3, "is_polar": false, "nearest_neighbours_Å": {"Mn–S": 2.34, "Np–S": 2.76, "Cs–S": 3.51}, "neighbours": {"Cs": "7 S at 3.51 to 3.66 Å", "Mn": "4 S (1 at 2.34, 1 at 2.38 and 2 at 2.43 Å) and 2 Mn at 2.90 Å [MnS₄ tetrahedron, angles 106 to 115°]", "Np": "6 S at 2.76 to 2.91 Å [NpS₆ octahedron, angles 85 to 95°]", "S1": "1 Mn at 2.34 Å, 2 Np at 2.81 Å and 3 Cs (1 at 3.56 and 2 at 3.60 Å)", "S2": "3 Np (1 at 2.76 and 2 at 2.79 Å) and 2 Cs at 3.51 Å", "S3": "3 Mn (1 at 2.38 and 2 at 2.43 Å), 1 Np at 2.91 Å and 2 Cs at 3.66 Å"}, "shortest_distances_of_other_pairs_Å": {"Mn–Np": 3.46}, "lowest_mixture_of_other_formulas": [{"formula": "Cs2Mn3S4", "space_group": "Ibam", "share_of_atoms": 0.5, "formation_energy_eV_per_atom": -1.342, "structure_is_from": "the Materials Project"}, {"formula": "Np2S3", "space_group": "Pnma", "share_of_atoms": 0.278, "formation_energy_eV_per_atom": -2.137, "structure_is_from": "the Materials Project"}, {"formula": "CsNpS2", "space_group": "P6_3/mmc", "share_of_atoms": 0.222, "formation_energy_eV_per_atom": -1.926, "structure_is_from": "Alexandria"}], "energy_above_that_mixture_meV_per_atom": 28}, "structure": {"cell": {"a": 9.371, "b": 4.113, "c": 9.735, "beta": 109.25}, "sites": [["Cs", "2e", 0.2073, 0.25, 0.2376], ["Mn", "2e", 0.0788, 0.25, 0.602], ["Np", "2e", 0.6692, 0.25, 0.1462], ["S", "2e", 0.126, 0.25, 0.8532], ["S", "2e", 0.53, 0.25, 0.8485], ["S", "2e", 0.8179, 0.25, 0.4605]], "relaxed_in": "r²SCAN+rVV10", "before_relaxation": {"source": "a calculated one from the Alexandria database", "space_group": "P2_1/m", "cell": {"a": 9.328, "b": 4.085, "c": 9.849, "beta": 111.69}, "sites": [["Cs", "2e", 0.2168, 0.25, 0.2482], ["Mn", "2e", 0.0863, 0.25, 0.6108], ["Np", "2e", 0.6755, 0.25, 0.1504], ["S", "2e", 0.132, 0.25, 0.8615], ["S", "2e", 0.523, 0.25, 0.8545], ["S", "2e", 0.8117, 0.25, 0.4526]]}}, "notes_on_the_results": {"notes": ["Through its 4 S, Mn shares edges with 2 Mn and 2 Np, and corners with 2 Mn (Mn–S–Mn 115°) and 1 Np. Through its 6 S, Np shares edges with 2 Mn and 4 Np, and a corner with 1 Mn. That count leaves out Cs.", "The formation energy is relative to bcc Cs, antiferromagnetic δ-Mn (lower in r²SCAN+rVV10 than its usual form), α-Np and orthorhombic S₈.", "The band gap is indirect, from Γ to the zone-boundary point k = (0, 0.5, 0). The least direct gap lies at Γ. r²SCAN puts the filled 5f levels of neptunium too high and the empty ones too low, so the real gap may be much wider than r²SCAN's. Here k is in the reciprocal axes of the conventional cell."]}, "run_times": {"relaxation_and_ground_state": ["The learned potential PET-OMat, first guess at the structure, which DFT may not use (12 atoms): 19 s on 4 vCPUs (Intel Xeon).", "r²SCAN+rVV10 single point (12 atoms, 32 k-points, spin-polarised): 2.2 min on 4 vCPUs (Intel Xeon).", "r²SCAN+rVV10 single point, 33 runs (spin-polarised): from 24 s (12 atoms, 120 k-points, light settings) to 9.7 min (24 atoms, 50 k-points, light settings) on 16 vCPUs, summing to 63 min.", "r²SCAN+rVV10 relaxation, 3 runs (spin-polarised): from 4.1 min (12 atoms, 60 k-points, 6 steps) to 7.5 min (12 atoms, 120 k-points, 8 steps) on 16 vCPUs (Intel Xeon), summing to 17 min.", "r²SCAN+rVV10 single point with band energies, 4 runs (12 atoms, spin-polarised): from 71 s (36 k-points, bands at 14 k-points) to 3.6 min (120 k-points, bands at 132 k-points) on 16 vCPUs (Intel Xeon), summing to 11 min.", "r²SCAN+rVV10+SOC single point with band energies, 2 runs (12 atoms, 36 k-points): 7.1 min (bands at 14 k-points) and 18 min (with a search for the band edges over many further k-points) on 16 vCPUs (Intel Xeon).", "Together these used 31 vCPU-hours."]}}